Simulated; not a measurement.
{"formula": "ZnTe", "space_group": "P6_3mc", "property": "point defect", "of": {"defect": "Li on Zn's site"}, "method": {"name": "DD-RSH-CAM supercell at one k-point, with the atoms held where r²SCAN+rVV10 left them after a search in PBEsol, and corrected for its size", "program": "VASP 6.6.1, with our DFT code for the band gap and the permittivities, and pydefect 0.10.1 for the correction", "known_error": "Four deep acceptors' levels were 0.4 to 1.2 eV deeper than measured."}, "notes": ["Charges from +1 to −1 were calculated, in a supercell of 48 atoms whose images lie 11.1 Å apart. There, at one mean-value k-point, away from Γ, VASP relaxed eight defect structures with PBEsol, and then, with r²SCAN+rVV10, the best at each charge that the defect held. A relaxation stops, often at its first step in the second functional, once it is predicted to gain under 4 meV more in the first or 8 meV in the second, and that gain is counted. One that runs out of steps may have up to 50 meV left. The size correction (after Kumagai and Oba) uses a static permittivity of 9.8 to 10.3 by axis.", "Only the nearest neighbours are listed, so longer bonds may be left out.", "A shallow level's depth isn't the hybrid's own, since the model takes its mass and permittivity from the study in r²SCAN.", "The remaining notes are on the crystal's structure and ground state.", "A real form can lie above another if it is made at high pressure or temperature. DFT can also misrank two forms, as r²SCAN puts rutile above anatase, and hcp Co above bcc.", "The gap in r²SCAN+rVV10 is typically 20 to 30% too narrow, by our tests.", "With spin–orbit coupling a gap in r²SCAN+rVV10 is usually too narrow, so it needn't be nearer the real one than the gap without."], "caution": "Some of these results are doubtful; see the notes after them.", "structure": {"cell": {"a": 4.288, "c": 7.065}, "sites": [["Zn", "2b", "1/3", "2/3", 0], ["Te", "2b", "1/3", "2/3", 0.3732]], "relaxed_in": "r²SCAN+rVV10", "starting_structure": "a measured one from the Crystallography Open Database"}, "values": {"host_band_gap_eV": 2.84, "stable_charges": [0, -1], "transition_levels": [{"charges": "0/-1", "above_valence_band_eV": 0.09, "below_conduction_band_eV": 2.75, "kind": "shallow acceptor"}]}, "measured": ["Measured on ZnTe (F-43m): defect level above the valence band 60.5 meV (for Li, acceptor)."], "ground_state": {"method": "r²SCAN+rVV10", "program": "our DFT code", "energy_above_hull_meV_per_atom": 6, "magnetic_order": "none"}, "notes_on_the_results": {"notes": ["VASP then ran DD-RSH-CAM on two of the defect's structures and on the perfect cell, with the atoms held. Those are the states that were stable in r²SCAN or might become so, and the hybrid hasn't tested any other charge. The valence-band top is the perfect cell's highest level, moved by r²SCAN's step from its k-point to the true top, and the gap of 2.8 eV is DD-RSH-CAM's by our DFT code. These values leave out spin–orbit coupling, which narrows the ground state's gap by 0.28 eV. DD-RSH-CAM's share of exact exchange falls from 100% at short range to 13% at long range, which is the inverse of the crystal's electronic permittivity, and is half way between at 0.4 Å.", "As the Fermi level rises through the gap, the defect's charge goes from 0 to −1. (0/−1) is shallow: no deeper state of its hole was found, and a hydrogen-like model with a calculated band mass of 0.64 free-electron masses binds it by roughly 0.087 eV. No positive state was found to be stable in the gap.", "Counting from the valence-band top, the study from r²SCAN+rVV10's energies, in HSE06's gap of 2.3 eV, has (0/−1) shallow, about 0.087 eV from the valence-band top by a hydrogen-like model.", "At a charge of −1, it has 4 Te at 2.66 Å, where Zn had 4 Te at 2.63 Å.", "In DD-RSH-CAM some of the charge is in a band at a charge of 0, so that state is left out.", "These further numbers aren't settled. A state at a charge of 0 isn't counted, since some of the charge is in a band. If it is counted, then by DD-RSH-CAM's own states, at 0 and −1, (0/−1) lies 0.20 eV above the valence-band top. The energy of so spread a hole depends on the cell. At its one k-point, the perfect crystal's highest filled level lies 0.26 eV below the valence-band top, and the hole gains up to 0.22 eV by exchange with itself.", "The remaining notes are on the crystal's structure and ground state.", "The crystal lies 6 meV per atom above another structure of this formula, a measured one (COD 1540181) in space group F-43m."]}, "run_times": {"this_property": ["Our DFT code, r²SCAN DFPT permittivity and Born charges with their ground state (4 atoms, 196 k-points, 600-point k-mesh for the density and further k-points of its own for the field's response): 37 s on 4 vCPUs (AMD EPYC).", "Our DFT code, RPA@r²SCAN dielectric matrix at one q-point with its ground state (4 atoms, 2×2×2 k-mesh, 1,010 empty bands, 150 eV screening cutoff): 9 s on 16 vCPUs (AMD EPYC).", "Our DFT code, DD-RSH-CAM single point (4 atoms, 108 k-points): 12 s on 16 vCPUs (Intel Xeon 6975P-C).", "Our DFT code, DD-RSH-CAM's screened stand-in single point with band energies (4 atoms, 108 k-points, bands at 2 k-points): 27 s on 16 vCPUs (AMD EPYC).", "Our DFT code, r²SCAN single point, 2 runs (4 atoms): 5 s (108 k-points) and 8 s (486 k-points) on 4 vCPUs (AMD EPYC).", "Our DFT code, r²SCAN single point with band energies, 3 runs (4 atoms): from 5 s (108 k-points, bands at 3 k-points) to 9 s (108 k-points, bands at 64 k-points) on 4 vCPUs (AMD EPYC), summing to 21 s.", "Our DFT code, HSE06 single point with band energies (4 atoms, 108 k-points, bands at 2 k-points): 36 s on 16 vCPUs (AMD EPYC).", "Our DFT code, r²SCAN DFPT Γ-point phonons, permittivity and Born charges with their ground state (4 atoms, 196 k-points, 600-point k-mesh for the density and further k-points of its own for the field's response): 79 s on 4 vCPUs (AMD EPYC).", "pydefect, finite-size charge corrections, 8 runs: 2 to 3 s each on 4 vCPUs (AMD EPYC), summing to 17 s.", "Its runs, timed or not, include those on the perfect crystal, and the semilocal search for the defect's structures."]}}